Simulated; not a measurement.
{"formula": "Ca2LaBi5", "space_group": "I4/mmm", "property": "Bader charges", "method": {"name": "r²SCAN+rVV10, with Bader's analysis of the density", "program": "our DFT code", "known_error": "In our tests on over 100 crystals, our DFT code's and VASP's mean charges of an element differed by 0.01 e in the median, and by about 0.3 e at most, in perchlorates, where our DFT code's match a calculation with all the electrons."}, "notes": ["Sites are numbered by element in the order of the structure's list, and are given only where an element's atoms differ by 0.05 e or more.", "A Bader charge is not an oxidation state: in a salt it's usually smaller, and in an alloy it also counts how the atoms share the space.", "Our own script averages the atoms' charges, and gives any maximum of the density on a bond between two like atoms of a non-metal or metalloid to those atoms.", "Electrons between the atoms, as in an electride, count as an atom's unless the density has a maximum there.", "The values leave out spin–orbit coupling."], "values": {"mean_charges_e": {"Ca": 1.36, "La": 1.45, "Bi": -0.83}, "charges_of_unlike_sites_e": {"Bi1": -0.23, "Bi2": -0.98}, "mean_basin_volumes_Å3": {"Ca": 15.8, "La": 24.0, "Bi": 38.1}}, "structure": {"cell": {"a": 8.342, "c": 7.073}, "sites": [["Ca", "4c", 0, 0.5, 0], ["La", "2a", 0, 0, 0], ["Bi", "2b", 0, 0, 0.5], ["Bi", "8f", 0.25, 0.25, 0.25]], "relaxed_in": "r²SCAN+rVV10", "starting_structure": "a calculated one from the Alexandria database"}, "ground_state": {"method": "r²SCAN+rVV10", "program": "our DFT code", "energy_above_hull_meV_per_atom": 77, "magnetic_order": "none"}, "run_times": {"this_property": ["Our DFT code, r²SCAN+rVV10 single point with Bader charges (8 atoms, 7×7×7 k-mesh): 35 s on 4 vCPUs (Intel Xeon)."]}}